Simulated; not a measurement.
{"formula": "Y2Ru", "space_group": "I4/mmm", "property": "optical response and colour of a metal", "method": {"name": "r²SCAN+rVV10", "program": "dft", "known_error": "In our tests on 21 metals, its reflectance near 633 nm missed the measured one by 4 percentage points in the median, but by 19 to 28 in copper, TiN and AuAl₂, and in an earlier test by 38 in VN."}, "notes": ["The spectrum is that of independent particles, without local fields or spin–orbit coupling. The free electrons' damping isn't calculated, but taken as 0.1 eV. The transitions between bands are smeared by 0.1 eV, and their lifetimes, which would smooth peaks and dips, are left out.", "A reflectance is a flat surface's at normal incidence, and the colour is that of its mirror reflection in daylight. They and ε are means over polarisations. The film is free-standing and has that mean ε, and the sunlight is AM1.5G. The sphere is far smaller than the wavelength, and a value for a range is a mean over photon energy.", "Local fields would change ε most for light polarised perpendicular to its layers.", "The lowest plasmon is taken as the first energy at which ε₁ rises through zero with an ε₂ under 2, or under 5 if that zero is sharp. The strongest peak of energy loss can lie far higher. Over 8 eV ε₁ often grazes zero, so the plasmon can be many eV wide, and another zero could have counted. Its energy hasn't been tested against measurement."], "structure": {"cell": {"a": 3.394, "c": 12.976}, "sites": [["Y", "4e", 0, 0, 0.3737], ["Ru", "2a", 0, 0, 0]], "relaxed_in": "r²SCAN+rVV10", "starting_structure": "a calculated one from the Alexandria database"}, "values": {"unscreened_plasma_energy_of_free_electrons_eV": 3.65, "least_unscreened_plasma_energy_over_polarisations_eV": 3.09, "polarisation_of_plasmon_and_onset": "along c", "lowest_plasmon_eV": 12.39, "interband_onset_eV": null, "reflectance_percent": {"450 nm": 43, "550 nm": 48, "633 nm": 51, "650 nm": 52}, "permittivity_at_633_nm": {"ε1": -0.97, "ε2": 16}, "interband_ε2": {"0.5 eV": 23, "0.75 eV": 23, "1 eV": 29, "1.25 eV": 29, "1.5 eV": 27, "2 eV": 15, "3 eV": 13, "5 eV": 8.2}, "plasmonic_quality_−ε1/ε2_at_633_nm": 0.06, "colour_CIELAB": {"L*": 75, "a*": 1, "b*": 5, "C*": 5}, "sunlight_absorbed_by_an_opaque_piece_percent": 46, "daylight_through_a_10_nm_film_percent": 31, "width_of_hyperbolic_range_eV": 0.0, "absorption_of_a_small_sphere_in_water_um2_per_um3": {"400 to 700 nm": 18, "700 to 1350 nm": 5.5}, "mean_interband_ε2_from_800_to_2500_nm": 27}, "ground_state": {"method": "r²SCAN+rVV10", "program": "dft", "energy_above_hull_meV_per_atom": 1, "magnetic_order": "none"}, "notes_on_the_results": {"notes": ["The free electrons' plasma energy is 3.65 eV (3.1 across c and 4.6 along c). The plasmon is given for light polarised along c, where the crystal conducts best. That polarisation's ε₁ first rises through zero at 2.48 eV, but with an ε₂ of 10 that is too damped to count as a plasmon. The lowest zero that is sharp, or has little loss, is the plasmon at 12.39 eV.", "Up to 8 eV, the mean ε₂ of the transitions between bands has a local peak of 30 at 1.3 eV. For light polarised along c, the ε₂ of the transitions between bands is already over 1 at 0.3 eV, the lowest energy that is looked at, so no onset is given. A clear window, in which it stays under 1 just above the plasmon, is looked for only where the plasmon lies under 5 eV.", "At 633 nm, depending on the polarisation, it reflects 52% across c and 48% along c, a contrast of 4 points.", "The absorption of a small sphere of it in water has no strong, clear peak between 0.5 and 5 eV, but rises to 63 μm² per μm³ by 5 eV. The sphere's plasmon needs ε₁ near −3.5 and a small ε₂.", "From 3.07 eV to 4.55 eV, ε₁ is negative for one polarisation and positive for another, and that is the widest of several such stretches. But to count as hyperbolic it has to be larger in size than ε₂ in both, and no such range is 0.05 eV wide. Within that stretch it comes nearest at 4.48 eV, where ε is −1.6 + 9.6i across c and 2.6 + 14i along c."]}, "run_times": {"this_property": ["r²SCAN+rVV10 single point with independent-particle optics (3 atoms, 800 k-points, 400-point k-mesh for the optics, 57 bands, k·p interpolation between the k-points): 34 s on 4 vCPUs (Intel Xeon)."]}}